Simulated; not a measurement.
{"formula": "Sc2MgRh3", "space_group": "P4/mmm", "property": "phonon-limited electrical resistivity", "method": {"name": "Harmonic phonons and their coupling to the electrons by linear response in r²SCAN, without spin–orbit coupling, and then the Boltzmann equation, whose result our own script scales to the converged plasma energy", "program": "dft", "known_error": "In our tests it gave 0.35 to 1.6 times the measured resistivities of 37 compounds, and typically 0.85 times."}, "notes": ["The mesh of phonons stands for a supercell 13 Å wide. The electrons' smearing of 0.4 eV, with which the phonons were calculated, can hide a weak charge-density wave. For the sums over the Fermi surface, the phonons and their coupling were interpolated onto a much denser mesh.", "The resistivity that is given without an axis is the inverse of the conductivity's mean over directions, the mean free path is a mean too, and the plasma energy a root mean square.", "In our tests on 20 superconductors, λ in r²SCAN was typically 1.5 times the value inferred from experiment."], "caution": "Some of these results are doubtful; see the notes after them.", "values": {"resistivity_300K_microohm_cm": 5.0, "resistivity_by_axis_300K_microohm_cm": {"a": 5.7, "c": 4.0}, "resistivity_rise_300K_percent_per_K": 0.37, "resistivity_77K_microohm_cm": 0.71, "resistivity_of_8nm_wire_along_best_of_three_axes_300K_microohm_cm": 14, "current_weighted_mean_free_path_300K_nm": 33, "drude_lifetime_300K_fs": 40, "electronic_thermal_conductivity_by_wiedemann_franz_300K_W_per_m_K": 150, "plasma_energy_eV": 4.9, "plasma_energy_by_axis_eV": {"a": 4.6, "c": 5.5}, "root_mean_square_fermi_speed_1e6_m_per_s": 0.69, "states_of_both_spins_at_fermi_level_per_eV_per_atom": 0.31, "electron_phonon_coupling_lambda": 0.11, "transport_electron_phonon_coupling": 0.11, "phonon_energy_below_which_half_of_the_transport_coupling_lies_meV": 17, "phonon_energy_below_which_half_of_the_resistivity_at_77K_lies_meV": 15}, "structure": {"cell": {"a": 3.182, "c": 9.436}, "sites": [["Sc", "2g", 0, 0, 0.3268], ["Mg", "1a", 0, 0, 0], ["Rh", "1d", 0.5, 0.5, 0.5], ["Rh", "2h", 0.5, 0.5, 0.165]], "relaxed_in": "r²SCAN", "starting_structure": "a calculated one from the Open Quantum Materials Database"}, "ground_state": {"method": "r²SCAN", "program": "dft", "energy_above_hull_meV_per_atom": 13, "magnetic_order": "none"}, "notes_on_the_results": {"notes": ["In μΩ cm, the resistivity is 1207 times the transport coupling, λ_tr, over the square of the plasma energy in eV, times 0.94 for how fully 300 K excites the phonons, and times 0.95 for the rest: the current favours the states that scatter least, and the bands change within kT of the Fermi level. The rise with temperature and the value at 77 K are by Ziman's formula, which at 77 K lay 10 to 80% above the full Boltzmann equation in our tests.", "The wire is a square one along c, the best of three directions at right angles, whose walls scatter every electron diffusely. Wires in other directions may differ: in our two tests on cubic metals, they gave up to 7% more in NiAl, and about twice as much in ReO₃.", "The mean free path isn't scaled to the converged plasma energy, and its convergence with the mesh for the Fermi surface wasn't checked. With an eighth of the points on the mesh for the Fermi surface, the resistivity comes out within 1%, and the wire's differs by under 1%. The full mesh's density of states is within 3% of the converged one. The phonons' own mesh wasn't refined. At q = (0, 0, 0.5), q = (0.5, 0, 0.5) and q = (0.5, 0.5, 0.5) in the reciprocal axes of the cell that is given, where a distortion would double the primitive cell, the phonons are merely interpolated, so an instability there could be missed.", "The remaining notes are on the crystal's structure and ground state.", "The crystal lies 13 meV per atom above another structure of this formula, one built by analogy with a form of Sc₂Rh₃Cd, in space group P-3m1."]}, "run_times": {"this_property": ["r²SCAN single point, 2 runs (6 atoms): 6 s (100 k-points) and 15 s (968 k-points) on 4 vCPUs (Intel Xeon).", "r²SCAN relaxation (6 atoms, 384 k-points, 4 steps): 15 s on 4 vCPUs (Intel Xeon).", "r²SCAN DFPT electron–phonon coupling with its ground state, Boltzmann resistivity and Eliashberg equations (6 atoms, 432 k-points, 16-point q-mesh, 8,192-point fine k- and q-mesh): 14 min on 60 vCPUs (Intel Xeon).", "Together these used 14 vCPU-hours."]}}